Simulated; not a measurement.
{"formula": "SrCa5S6", "space_group": "C2/m", "property": "point defect", "of": {"defect": "F on S's site", "site": ["S", "8j", 0.2446, 0.3294, 0.746]}, "method": {"name": "HSE06 supercell at one k-point, with the atoms held where r²SCAN left them after a search in PBEsol, and corrected for its size", "program": "VASP 6.6.1, with our DFT code for the band gap and the permittivities, and pydefect 0.10.1 for the correction"}, "notes": ["Only the nearest neighbours are listed, so longer bonds may be left out.", "The remaining notes are on the crystal's structure and ground state.", "The gap in r²SCAN is typically 20 to 30% too narrow, by our tests."], "caution": "Some of these results are doubtful; see the notes after them.", "structure": {"cell": {"a": 7.053, "b": 12.215, "c": 7.05, "beta": 109.49}, "sites": [["Sr", "2a", 0, 0, 0], ["Ca", "2d", 0, 0.5, 0.5], ["Ca", "4g", 0, 0.3331, 0], ["Ca", "4h", 0, 0.1664, 0.5], ["S", "4i", 0.2561, 0, 0.7447], ["S", "8j", 0.2446, 0.3294, 0.746]], "relaxed_in": "r²SCAN", "starting_structure": "a calculated one from the Alexandria database"}, "values": {"host_band_gap_eV": 3.42, "stable_charges": [1, 0], "transition_levels": [{"charges": "+1/0", "above_valence_band_eV": 3.38, "below_conduction_band_eV": 0.05, "kind": "shallow donor"}]}, "ground_state": {"method": "r²SCAN", "program": "our DFT code", "energy_above_hull_meV_per_atom": 10, "magnetic_order": "none"}, "notes_on_the_results": {"notes": ["Charges from +1 to −1 were calculated, in a supercell of 48 atoms whose images lie 10.8 Å apart. There, at one mean-value k-point, away from Γ, VASP relaxed 13 defect structures with PBEsol, and then, with r²SCAN, the best at each charge that the defect held. A relaxation stops, often at its first step in the second functional, once it is predicted to gain under 4 meV more in the first or 8 meV in the second, and that gain is counted. One that runs out of steps may have up to 50 meV left. The size correction (after Kumagai and Oba) uses a static permittivity of 11.0. Of two sites it is on the one that is lowest at a charge of +1, by 0.01 eV in PBEsol. Its other charges were started only there, and on another site its levels may differ.", "VASP then ran HSE06 on two of the defect's structures and on the perfect cell, with the atoms held. Those are the states that were stable in r²SCAN or might become so, and the hybrid hasn't tested any other charge. The valence-band top is the perfect cell's highest level, moved by r²SCAN's step from its k-point to the true top, and the gap of 3.4 eV is HSE06's by our DFT code.", "As the Fermi level rises through the gap, the defect's charge goes from +1 to 0. (+1/0) is shallow: no deeper state of its electron was found, and a hydrogen-like model with a calculated band mass of 0.43 free-electron masses binds it by roughly 0.048 eV. No negative state was found to be stable in the gap.", "Counting from the valence-band top, the study from r²SCAN's energies, in the same gap, has (+1/0) shallow, about 0.048 eV from the conduction-band bottom by a hydrogen-like model.", "At a charge of +1, it has 2 Ca at 2.46 to 2.49 Å and 1 Sr at 2.57 Å, where S had 5 Ca at 2.82 to 2.89 Å and 1 Sr at 2.94 Å (of which 3 Ca are now 3.29 to 3.49 Å away), and lies 0.6 Å off the site.", "In HSE06 some of the charge is in a band at a charge of 0, so that state is left out.", "At a charge of −1 the extra electrons spread widely from each of the search's usual starting structures that settled in PBEsol, whose conduction band lies too low. So four distorted starting structures were relaxed again at a k-point where that band lies 0.42 eV higher. The lowest structure that kept those electrons localised was relaxed in r²SCAN at the usual k-point, and kept them there too.", "These further numbers aren't settled. A state at a charge of 0 isn't counted, since some of the charge is in a band. If it is counted, then by HSE06's own states, at +1 and 0, (+1/0) lies 0.18 eV inside the conduction band. The energy of so spread an electron depends on the cell. At its one k-point, the perfect crystal's lowest empty level lies 0.45 eV above the conduction-band bottom, and the electron gains up to 0.11 eV by exchange with itself.", "A shallow level's depth isn't the hybrid's own, since the model takes its mass and permittivity from the study in r²SCAN. HSE06 often makes so wide a gap too narrow, by a few tenths of an eV or, in the widest, by over 2 eV, so levels may lie further from one edge or both than is given, and one just inside the true gap may be missed."], "on_the_method": {"known_error": "Twenty donors' levels were 0.13 eV from measured ones on average, but the eight deeper than 0.1 eV were 0.3 off and the worst 1.2."}}, "run_times": {"this_property": ["Our DFT code, r²SCAN single point (12 atoms, 36 k-points): 7 s on 4 vCPUs (AMD EPYC).", "Our DFT code, HSE06 single point with band energies (12 atoms, 36 k-points, bands at 1 k-point): 30 s on 16 vCPUs (AMD EPYC).", "Our DFT code, r²SCAN single point with band energies (12 atoms, 4×4×4 k-mesh, bands at 4 k-points): 8 s on 4 vCPUs (AMD EPYC).", "Our DFT code, r²SCAN DFPT Γ-point phonons, permittivity and Born charges with their ground state (12 atoms, 36 k-points, further k-points of its own for the field's response): 26 s on 16 vCPUs (AMD EPYC).", "pydefect, finite-size charge corrections, 13 runs: 2 to 4 s each on 4 vCPUs, summing to 40 s.", "Its runs, timed or not, include those on the perfect crystal, and the semilocal search for the defect's structures."]}}